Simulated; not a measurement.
{"formula": "Sr2PdAl3", "space_group": "R-3m", "property": "optical response and colour of a metal", "method": {"name": "r²SCAN", "program": "dft", "known_error": "In our tests on 21 metals, its reflectance near 633 nm missed the measured one by 4 percentage points in the median, but by 19 to 28 in copper, TiN and AuAl₂, and in an earlier test by 38 in VN."}, "notes": ["The spectrum is that of independent particles, without local fields or spin–orbit coupling. The free electrons' damping isn't calculated, but taken as 0.1 eV. The transitions between bands are smeared by 0.1 eV, and their lifetimes, which would smooth peaks and dips, are left out.", "A reflectance is a flat surface's at normal incidence, and the colour is that of its mirror reflection in daylight. They and ε are means over polarisations. The film is free-standing and has that mean ε, and the sunlight is AM1.5G. The sphere is far smaller than the wavelength, and a value for a range is a mean over photon energy.", "The lowest plasmon is taken as the first energy at which ε₁ rises through zero with an ε₂ under 2, or under 5 if that zero is sharp. The strongest peak of energy loss can lie far higher. Over 8 eV ε₁ often grazes zero, so the plasmon can be many eV wide, and another zero could have counted. Its energy hasn't been tested against measurement."], "values": {"unscreened_plasma_energy_of_free_electrons_eV": 4.76, "least_unscreened_plasma_energy_over_polarisations_eV": 4.49, "polarisation_of_plasmon_and_onset": "none, as they are those of the mean ε", "lowest_plasmon_eV": 12.54, "interband_onset_eV": null, "reflectance_percent": {"450 nm": 54, "550 nm": 64, "633 nm": 66, "650 nm": 67}, "permittivity_at_633_nm": {"ε1": -9.6, "ε2": 14}, "interband_ε2": {"0.5 eV": 50, "0.75 eV": 33, "1 eV": 44, "1.25 eV": 29, "1.5 eV": 22, "2 eV": 13, "3 eV": 6.0, "5 eV": 6.4}, "plasmonic_quality_−ε1/ε2_at_633_nm": 0.7, "colour_CIELAB": {"L*": 84, "a*": -1, "b*": 9, "C*": 9}, "sunlight_absorbed_by_an_opaque_piece_percent": 34, "daylight_through_a_10_nm_film_percent": 34, "width_of_hyperbolic_range_eV": 0.0, "absorption_of_a_small_sphere_in_water_um2_per_um3": {"400 to 700 nm": 28, "700 to 1350 nm": 4.8}, "mean_interband_ε2_from_800_to_2500_nm": 34}, "structure": {"cell": {"a": 5.708, "c": 14.237}, "sites": [["Sr", "6c", 0, 0, 0.3744], ["Pd", "3a", 0, 0, 0], ["Al", "9d", 0.5, 0, 0.5]], "relaxed_in": "r²SCAN", "starting_structure": "a calculated one from the Alexandria database"}, "ground_state": {"method": "r²SCAN", "program": "dft", "energy_above_hull_meV_per_atom": 98, "magnetic_order": "none"}, "notes_on_the_results": {"notes": ["The free electrons' plasma energy is 4.76 eV (4.9 across c and 4.5 along c). With the transitions between bands, the lowest plasmon lies at 12.54 eV, where the mean ε₁ rises through zero and ε₂, with the free electrons' part, is 0.47.", "Up to 8 eV, the mean ε₂ of the transitions between bands has a local peak of 7.7 at 3.6 eV. It is already over 1 at 0.3 eV, the lowest energy that is looked at, so no onset is given. A clear window, in which it stays under 1 just above the plasmon, is looked for only where the plasmon lies under 5 eV.", "At 633 nm, by axis, ε is −12 + 11i across c and −4.8 + 18i along c. Depending on the polarisation, it reflects 71% across c and 58% along c, a contrast of 13 points.", "Between 0.5 and 5 eV, a small sphere of it in water absorbs with its most prominent peak at 2.92 eV, where its cross-section for each volume is 52 μm² per μm³ and ε is −2.9 + 5.8i for the polarisation that absorbs most. By 5 eV that cross-section has risen further, to 79. The sphere's plasmon needs ε₁ near −3.5 and a small ε₂.", "From 3.12 eV to 3.62 eV, ε₁ is negative for one polarisation and positive for another, and that is the widest of several such stretches. But to count as hyperbolic it has to be larger in size than ε₂ in both, and no such range is 0.05 eV wide. Within that stretch it comes nearest at 3.44 eV, where ε is −1.5 + 6.9i across c and 1.1 + 7.9i along c.", "The remaining notes are on the crystal's structure and ground state.", "Another structure of this formula, one from Alexandria in space group P6_3/mmc, lies 37 meV per atom below the crystal."]}, "run_times": {"this_property": ["r²SCAN single point with independent-particle optics (6 atoms, 432 k-points, 81 bands, k·p interpolation between the k-points): 25 s on 4 vCPUs (AMD EPYC)."]}}